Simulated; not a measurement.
{"formula": "C8H20Cu4N2O18P4", "space_group": "P-1", "property": "relaxed structure and formation energy", "method": {"name": "r²SCAN+rVV10", "program": "dft", "known_error": "On molecular and organic crystals with hydrogen in our tests, none with a Hubbard U, it put 14 formation energies 0.1 eV per atom below their measured enthalpies, and made volumes 5% too small, on average. Its competing phases and elements may have used any of our builds. Put on one zero, their energies agreed within 0.13 meV per atom in nine of ten, but about one magnetic run in fifty ended in another state."}, "notes": ["The hull is built from a list of measured and predicted phases of these elements, in the same method. Most of those were relaxed by a learned potential and then loosely by DFT, which in a few left the potential's cell as it was.", "In our tests the cohesive energies of 22 transition metals missed by 0.4 eV per atom on average, and a compound carries its elements' errors in proportion.", "The formation energy leaves out zero-point energy, which matters with so much hydrogen.", "An organic compound can lie far above the hull and still keep, since its bonds change only over high barriers.", "The groups are judged by their atoms' distances, and leave out bonds to metals.", "A label such as H1 counts that element's sites, in the structure's order.", "The formation energy is relative to N₂ molecules, H₂ molecules, fcc Cu, graphite, black P (measured enthalpies usually start from red P or else from white P, which lies higher) and O₂ molecules.", "Our list of phases has no other structure of this formula, so none was compared.", "r²SCAN binds monovalent Cu in oxides too weakly against divalent Cu and the metal, by about 0.1 eV for each Cu atom in our test against measurement. So it makes Cu₂O unstable against CuO and Cu, though the real one is stable.", "Its gap is called direct or indirect in the zone of the magnetic cell, which is twice as large as the crystal's primitive cell and folds its bands.", "Without a U, the gap in r²SCAN+rVV10 of a compound with moments on an open d shell can be several times too narrow.", "r²SCAN+rVV10 can choose the wrong magnetic order, or give one to a crystal that really has none."], "values": {"formation_energy_eV_per_atom": -0.924, "energy_above_hull_meV_per_atom": 198, "cohesive_energy_eV_per_atom": 4.5, "band_gap_eV": 1.52, "gap_is_direct": true, "least_direct_gap_eV": 1.52, "density_g_per_cm3": 2.56, "volume_Å3_per_atom": 9.4, "magnetic_order": "antiferromagnetic", "kind_of_order_is_decided_in_this_method": true, "net_moment_μB_per_formula_unit": 0.0, "covalent_groups_of_non_metals_per_formula_unit": {"C4H4N2": 1, "H2O": 4, "C2H4O7P2": 2}, "dimensions_of_bonding": 3, "is_polar": false, "nearest_neighbours_Å": {"H–O": 0.97, "H–C": 1.08, "N–C": 1.33, "C–O": 1.45, "P–O": 1.51, "Cu–O": 1.92}, "neighbours": {"N": "2 C at 1.33 Å (119° apart) and 1 Cu at 1.99 Å", "H1": "1 O at 0.98 Å, facing 1 O at 1.74 Å (O–H···O 160°)", "H2, H3, H5, H8 and H10": "1 C at 1.08 to 1.09 Å", "H4, H6, H7 and H9": "1 O at 0.97 to 0.99 Å, facing 1 O at 1.75 to 1.93 Å (O–H···O 162 to 177°)", "Cu1": "6 O (2 at 1.92, 2 at 2.01 and 2 at 2.45 Å) [CuO₆ octahedron, uneven bonds, angles 84 to 96°]", "Cu2": "6 O (2 at 1.93, 2 at 1.98 and 2 at 2.55 Å)", "Cu3": "4 O (3 at 1.92 to 1.96 and 1 at 2.32 Å) and 1 N at 1.99 Å [CuO₄N square pyramid]", "C1 and C2": "1 H at 1.08 Å, 1 N at 1.33 Å and 1 C at 1.38 Å (N–C–C 120 to 121°)", "C3": "3 H at 1.09 Å and 1 C at 1.52 Å", "C4": "1 O at 1.45 Å, 1 C at 1.52 Å (O–C–C 112°) and 2 P at 1.84 Å", "P1 and P2": "3 O at 1.51 to 1.55 Å and 1 C at 1.84 Å", "O1, O3, O4, O5, O7 and O9": "1 P at 1.51 to 1.55 Å and 1 Cu at 1.92 to 1.98 Å (P–O–Cu 115 to 148°)", "O2": "2 H at 0.98 Å (106° apart) and 2 Cu at 2.32 and 2.45 Å (Cu–O–Cu 145°)", "O6": "2 H at 0.97 and 0.98 Å (110° apart) and 1 Cu at 2.01 Å", "O8": "1 H at 0.99 Å, 1 C at 1.45 Å and 1 Cu at 2.55 Å (C–O–Cu 90°)"}, "lowest_mixture_of_other_formulas": [{"formula": "NH4(H3PO4)(H2PO4)", "space_group": "P2_1/c", "share_of_atoms": 0.714, "formation_energy_eV_per_atom": -1.438, "structure_is_from": "the Materials Project"}, {"formula": "C", "share_of_atoms": 0.134}, {"formula": "Cu", "share_of_atoms": 0.071}, {"formula": "H2O", "space_group": "R-3", "share_of_atoms": 0.054, "formation_energy_eV_per_atom": -1.067, "structure_is_from": "the Materials Project"}, {"formula": "CO2", "space_group": "Pa-3", "share_of_atoms": 0.027, "formation_energy_eV_per_atom": -1.384, "structure_is_from": "the Materials Project"}], "energy_above_that_mixture_meV_per_atom": 198}, "structure": {"cell": {"a": 6.251, "b": 7.887, "c": 10.754, "alpha": 87.47, "beta": 88.65, "gamma": 83.53}, "sites": [["N", "2i", 0.009, 0.1427, 0.4234], ["H", "2i", 0.0219, 0.6738, 0.928], ["H", "2i", 0.1671, 0.9733, 0.7025], ["H", "2i", 0.1832, 0.2358, 0.561], ["H", "2i", 0.2125, 0.2649, 0.1149], ["H", "2i", 0.2622, 0.6858, 0.4254], ["H", "2i", 0.2758, 0.3389, 0.7996], ["H", "2i", 0.3748, 0.8646, 0.9021], ["H", "2i", 0.3757, 0.8651, 0.3555], ["H", "2i", 0.3703, 0.0687, 0.8927], ["H", "2i", 0.4607, 0.3115, 0.5728], ["Cu", "1a", 0, 0, 0], ["Cu", "1e", 0.5, 0.5, 0], ["Cu", "2i", 0.0092, 0.3581, 0.3195], ["C", "2i", 0.0952, 0.9851, 0.6115], ["C", "2i", 0.1037, 0.1291, 0.5339], ["C", "2i", 0.3978, 0.7263, 0.371], ["C", "2i", 0.4165, 0.64, 0.2474], ["P", "2i", 0.1613, 0.6751, 0.1632], ["P", "2i", 0.4866, 0.4078, 0.2728], ["O", "2i", 0.0069, 0.4095, 0.7559], ["O", "2i", 0.0633, 0.2405, 0.1253], ["O", "2i", 0.0923, 0.8649, 0.1462], ["O", "2i", 0.2068, 0.5873, 0.0388], ["O", "2i", 0.2986, 0.6185, 0.664], ["O", "2i", 0.3022, 0.9734, 0.9307], ["O", "2i", 0.3111, 0.3421, 0.3561], ["O", "2i", 0.4188, 0.2963, 0.8336], ["O", "2i", 0.4924, 0.3322, 0.1418]], "relaxed_in": "r²SCAN+rVV10", "before_relaxation": {"source": "a measured one from the Crystallography Open Database", "space_group": "P-1", "cell": {"a": 6.248, "b": 8.035, "c": 11.014, "alpha": 86.03, "beta": 87.89, "gamma": 82.81}, "sites": [["N", "2i", 0.0084, 0.1407, 0.4215], ["H", "2i", 0.021, 0.701, 0.93], ["H", "2i", 0.176, 0.971, 0.684], ["H", "2i", 0.186, 0.193, 0.545], ["H", "2i", 0.205, 0.253, 0.118], ["H", "2i", 0.2917, 0.6792, 0.4132], ["H", "2i", 0.298, 0.319, 0.804], ["H", "2i", 0.343, 0.871, 0.896], ["H", "2i", 0.3614, 0.8413, 0.3433], ["H", "2i", 0.408, 0.034, 0.935], ["H", "2i", 0.4632, 0.2975, 0.6021], ["Cu", "1a", 0, 0, 0], ["Cu", "1e", 0.5, 0.5, 0], ["Cu", "2i", 0.0052, 0.358, 0.3152], ["C", "2i", 0.1018, 0.9823, 0.6052], ["C", "2i", 0.1096, 0.1218, 0.526], ["C", "2i", 0.3994, 0.7226, 0.3598], ["C", "2i", 0.4126, 0.6353, 0.2413], ["P", "2i", 0.1577, 0.672, 0.1603], ["P", "2i", 0.4848, 0.4063, 0.2691], ["O", "2i", 0.0102, 0.4123, 0.7601], ["O", "2i", 0.0641, 0.2376, 0.1248], ["O", "2i", 0.0883, 0.8584, 0.1415], ["O", "2i", 0.2057, 0.5895, 0.0406], ["O", "2i", 0.3025, 0.6226, 0.668], ["O", "2i", 0.3025, 0.9709, 0.926], ["O", "2i", 0.307, 0.3414, 0.3492], ["O", "2i", 0.424, 0.3039, 0.8421], ["O", "2i", 0.4964, 0.3365, 0.1426]]}}, "measured": ["The calculation began from the structure of COD 7114709 (Yin et al., Chemical Communications, 2001, doi:10.1039/b106780j)."], "notes_on_the_results": {"notes": ["DFT reaches this structure both by itself and after a learned potential has taken the relaxation's first steps. No distortion of lower symmetry was looked for, except any that an order of spins or orbitals brings, so the crystal may be unstable against one.", "Through its 6 O, Cu1 shares corners with 2 Cu (Cu–O–Cu 145°) and 2 P. Through its 6 O, Cu2 shares corners with 4 P. Through its 1 N and 4 O, Cu3 shares corners with 1 Cu (Cu–O–Cu 145°) and 3 P. Through its 3 O, each P shares corners with 3 Cu. That count leaves out C."]}, "run_times": {"relaxation_and_ground_state": ["The learned potential PET-MAD, first guess at the structure, which DFT may not use (56 atoms): 36 s on 4 vCPUs (AMD EPYC).", "r²SCAN+rVV10 single point, 26 runs: from 9 s (56 atoms, 12 k-points, light settings) to 61 s (112 atoms, 45 k-points, spin-polarised) on 16 vCPUs (AMD EPYC), summing to 8.3 min.", "r²SCAN+rVV10 relaxation, 2 runs (56 atoms, spin-polarised, 9 steps): 33 s (12 k-points) and 40 s (18 k-points) on 16 vCPUs (AMD EPYC).", "r²SCAN+rVV10 single point with band energies, 2 runs (112 atoms, 45 k-points, spin-polarised): 2.0 min (bands at 35 k-points) and 4.2 min (bands at 77 k-points) on 16 vCPUs (AMD EPYC).", "Together these used 4.2 vCPU-hours."]}}